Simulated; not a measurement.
{"formula": "PtS2", "space_group": "P-3m1", "property": "electronic permittivity and Born charges", "method": {"name": "HSE06 perturbation theory, with the ions held, on the structure from r²SCAN+rVV10", "program": "dft", "known_error": "In our tests of HSE06 on 19 crystals without moments, the electronic permittivity was typically 2% from the measured one, and at worst 35% too low."}, "notes": ["The indices and the reflectance, at normal incidence, hold well below the gap and above the vibrations, and the polarisability is by Clausius and Mossotti's relation. A single permittivity is a mean over directions, and the single index and the reflectance follow from the mean electronic permittivity. The principal indices are listed lowest first, and the birefringence is their spread.", "Tensors have x along a and y in the plane of a and b, and a Born tensor is that of the atom at its site's listed position, with a row for each direction of the field.", "The structure's stability wasn't tested in HSE06.", "The values leave out spin–orbit coupling."], "caution": "Some of these results are doubtful; see the notes after them.", "structure": {"cell": {"a": 3.552, "c": 5.128}, "sites": [["Pt", "1a", 0, 0, 0], ["S", "2d", "1/3", "2/3", 0.2391]], "relaxed_in": "r²SCAN+rVV10", "starting_structure": "a calculated one from the Open Quantum Materials Database"}, "values": {"electronic_permittivity": 12.9, "refractive_index": 3.59, "principal_refractive_indices": [2.79, 3.931, 3.931], "birefringence": 1.142, "reflectance_below_the_gap": 0.319, "electronic_polarisability_Å3_per_formula_unit": 10.7, "electronic_permittivity_tensor": [[15.5, 0, 0], [0, 15.5, 0], [0, 0, 7.78]], "born_charges_e": [{"site": "Pt", "mean": 2.16, "tensor": [[3.31, 0, 0], [0, 3.31, 0], [0, 0, -0.15]]}, {"site": "S", "mean": -1.08, "tensor": [[-1.66, 0, 0], [0, -1.66, 0], [0, 0, 0.07]]}]}, "ground_state": {"method": "r²SCAN+rVV10", "program": "dft", "energy_above_hull_meV_per_atom": 0, "magnetic_order": "none"}, "notes_on_the_results": {"notes": ["Where the gap without exact exchange is narrow or closed, as it is here, HSE06's electronic permittivity can be far off.", "The remaining notes are on the crystal's structure and ground state.", "The crystal's relaxation began in space group C2/m with 3 atoms in the primitive cell, and ended within 0.03 Å of the higher symmetry of space group P-3m1.", "At its size, the gap in r²SCAN+rVV10 is typically 20 to 40% too narrow, by our tests, and can be under half the real one."]}, "run_times": {"this_property": ["HSE06 single point (3 atoms, 144 k-points): 10 s on 16 vCPUs (AMD EPYC).", "HSE06 DFPT permittivity and Born charges with their ground state (3 atoms, 144 k-points, 144-point k-mesh for the field's response in a reduced basis, 1,568-point k-mesh for the sum of the electric susceptibility, 4×4×4 k-mesh for the exact exchange in that response): 4.7 min on 16 vCPUs (AMD EPYC).", "Together these used 77 vCPU-minutes."]}}